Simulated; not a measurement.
{"formula": "AgBS2", "space_group": "R3c", "property": "doping limits", "method": {"name": "r²SCAN supercells of the charged native defects, at one k-point, corrected for their size, and set against HSE06's band edges", "program": "VASP 6.6.1, with our DFT code for the band edges and the permittivity, and pydefect 0.10.1 for the correction", "known_error": "Where two crystals' limits differed by 0.75 eV or more, the one with the lower value had reached the higher measured carrier density in 26 of 26 p-type pairs, mostly against three oxides, and 36 of 47 n-type ones, and in wide gaps the limits can be too hopeful by 0.7 eV or more."}, "notes": ["The limits are from vacancies of Ag, B and S; the vacancy of a whole B₃S₆ ion; interstitial Ag, B and S; the antisites S on Ag, S on B, Ag on S and B on S. Net charges are in brackets, with any spin. With its electrons paired, each is taken at its usual charges, or, if it has none, at growing charges of both signs, up to one that is too great for it, and beyond 4 only as far as its ions' full charges lead. Unpaired electrons are tried where one of those states has a level for them. A listed state needn't be the defect's stable one anywhere in the gap, and at a high charge may include carriers that the host traps beside it. No molecular ion was calculated as an interstitial. The supercell has 48 atoms, and its images lie 10.2 Å apart. There, at one mean-value k-point, away from Γ, VASP relaxed 59 defect structures with PBEsol, and then, with r²SCAN, each defect's best at each charge that it held. A relaxation stops, often at its first step in the second functional, once it is predicted to gain under 4 meV more in the first or 8 meV in the second, and that gain is counted. One that runs out of steps may have up to 50 meV left. The size correction (after Kumagai and Oba) uses a static permittivity of 5.0 to 7.4 by axis.", "A limit is the Fermi level at which the first of these native defects costs nothing, and says nothing of whether a dopant dissolves or is shallow.", "The remaining notes are on the crystal's structure and ground state.", "r²SCAN puts Cu's and Ag's filled d levels too high, so such a compound's gap is typically 0.6 to 1.1 eV too narrow, and can close."], "caution": "The crystal's structure or ground state is in some doubt; see the notes after the results.", "structure": {"cell": {"a": 15.517, "c": 7.322}, "sites": [["Ag", "18b", 0.0131, 0.4686, 0], ["B", "18b", 0.021, 0.1208, 0.6265], ["S", "18b", 0.0429, 0.2461, 0.6417], ["S", "18b", 0.131, 0.0229, 0.1217]], "relaxed_in": "r²SCAN", "starting_structure": "a guess, made by putting other elements into another crystal's structure, and relaxing or resizing it with learned potentials"}, "values": {"host_band_gap_eV": 3.04, "p_type_limit_above_valence_band_eV": 0.04, "n_type_limit_below_conduction_band_eV": 1.42, "growth_for_these_limits": "the best for each doping"}, "ground_state": {"method": "r²SCAN", "program": "our DFT code", "energy_above_hull_meV_per_atom": 0, "magnetic_order": "none"}, "notes_on_the_results": {"notes": ["Aligned by the mean electrostatic potential, HSE06's valence-band top lies 0.47 eV below r²SCAN's, and its conduction-band bottom 0.24 eV above r²SCAN's, whose gap is 2.33 eV with the supercell's settings. The chemical potentials are bounded by the crystal's competing phases, calculated in our DFT code with r²SCAN at 0 K. Any lower form of its own formula is ignored.", "p-type limit: 0.04 eV, counted from the valence-band top into the gap. With the Fermi level there, interstitial Ag (+) costs nothing. The mean of this limit and that from DD-RSH-CAM's edge is too near zero to tell whether p-type doping is hindered. This is in the growth that favours p-type doping most, with chemical potentials, counted from the elements at 0 K, of −0.11 eV for Ag, −1.01 eV for B and −0.18 eV for S, in equilibrium with solid Ag₃BS₃ (structure by analogy) and solid BS₂.", "In that growth, with the Fermi level at the valence-band top, the formation energies, in the order in which the donors would pin it, are −0.04 eV for interstitial Ag (+), 2.59 eV for interstitial B (3+), 2.06 eV for the S vacancy (2+), 1.14 eV for S on Ag (+), 1.19 eV for S on B (+), 1.82 eV for Ag on S (+), 2.45 eV for the S vacancy (+, spin 1/2) and 3.56 eV for B on S (+). For the B₃S₆ vacancy (3+), interstitial B (2+) and a lower form of B on S (+) there is only a rough estimate from PBEsol, by which each would pin the Fermi level later. Interstitial Ag (+) has 3 S at 2.45 to 2.64 Å and 2 Ag at 2.87 to 2.98 Å.", "n-type limit: 1.42 eV, counted from the conduction-band bottom into the gap. With the Fermi level there, the Ag vacancy (−) costs nothing. This is in the growth that favours n-type doping most, with chemical potentials, counted from the elements at 0 K, of 0.00 eV for Ag, −0.68 eV for B and −0.40 eV for S, in equilibrium with elemental Ag and solid Ag₃BS₃ (structure by analogy).", "In that growth, with the Fermi level at the conduction-band bottom, the formation energies, in the order in which the acceptors would pin it, are −1.42 eV for the Ag vacancy (−), −1.89 eV for interstitial S (2−), −2.11 eV for the B vacancy (3−), −0.49 eV for the B vacancy (2−, spin 1/2), 1.49 eV for B on S (3−), 1.44 eV for the S vacancy (2−), 1.96 eV for B on S (2−, spin 1/2), 1.55 eV for the S vacancy (−, spin 1/2), 2.03 eV for B on S (−) and 2.52 eV for Ag on S (−). For a lower form of the S vacancy (2−), a lower form of Ag on S (−), Ag on S (3−) and a lower form of B on S (3−) there is only a rough estimate from PBEsol, by which each would pin the Fermi level later. Around the Ag vacancy (−), its 3 nearest S (at first 2.51 to 2.55 Å away) move about 0.05 Å outwards.", "HSE06 often falls short in a gap this wide. DD-RSH-CAM, a hybrid whose exact exchange follows the crystal's screening in r²SCAN, puts the band edges 3.9 eV apart, by our DFT code and without spin–orbit coupling. With its edges in place of HSE06's, the same defects would give a p-type limit of 0.51 eV and an n-type limit of 1.78 eV. In our tests on four oxides and nitrides, published n-type limits lay within about 0.2 eV of DD-RSH-CAM's, and three p-type ones between the two hybrids'.", "S on Ag (3+), S on Ag (2+), S on B (3+), S on B (2+), Ag on S (3+), Ag on S (2+), B on S (3+) and B on S (2+) are left out, since each doesn't hold that charge here, and takes electrons from the valence band or from distant atoms. Whether a defect holds a charge was tested only in PBEsol or r²SCAN, so a state that is left out might be held with the Fermi level between r²SCAN's band edge and HSE06's. The p-type limit lies beyond r²SCAN's own band edge, so such a state could pin the Fermi level sooner. A hole or an electron in a wide orbital that is made of a band's own states is taken to move with that band's edge from r²SCAN to HSE06. The formation energies above include that change, which is 0.47 eV for the B vacancy (2−, spin 1/2).", "The remaining notes are on the crystal's structure and ground state.", "Only estimates put some other structures of this formula higher, so one may still be lower. They rest partly on stored DFT results in our DFT code's r²SCAN+rVV10, shifted by a fit to the scale of our DFT code's r²SCAN, and partly on a structure that a learned potential relaxed, and DFT didn't."]}, "run_times": {"this_property": ["Our DFT code, r²SCAN single point (24 atoms, 28 k-points): 29 s on 4 vCPUs (Intel Xeon).", "Our DFT code, HSE06 single point with band energies (24 atoms, 28 k-points, bands at 2 k-points): 3.8 min on 16 vCPUs (AMD EPYC).", "Our DFT code, r²SCAN single point with band energies (24 atoms, 54 k-points, bands at 4 k-points): 52 s on 4 vCPUs (Intel Xeon).", "Our DFT code, r²SCAN DFPT Γ-point phonons, permittivity and Born charges with their ground state (24 atoms, 32 k-points, further k-points of its own for the field's response): 95 s on 16 vCPUs (AMD EPYC).", "pydefect, finite-size charge corrections, 78 runs: 2 to 4 s each on 4 vCPUs, summing to 2.9 min.", "Our DFT code, r²SCAN DFPT permittivity and Born charges with their ground state (24 atoms, 32 k-points, further k-points of its own for the field's response): 28 s on 16 vCPUs (AMD EPYC).", "Our DFT code, RPA@r²SCAN dielectric matrix at one q-point with its ground state (24 atoms, 2 k-points, 2,123 empty bands, 100 eV screening cutoff): 2.3 min on 16 vCPUs (Intel Xeon).", "Our DFT code, DD-RSH-CAM single point (24 atoms, 28 k-points): 3.1 min on 16 vCPUs (Intel Xeon).", "Our DFT code, DD-RSH-CAM's screened stand-in single point with band energies (24 atoms, 28 k-points, bands at 2 k-points): 3.6 min on 16 vCPUs (Intel Xeon).", "Its runs, timed or not, include those on the perfect crystal, and any on an element, but not those behind its hull of competing phases."]}}